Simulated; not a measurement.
{"formula": "Sr2Ca3Pt4", "space_group": "P2_1/c", "property": "relaxed structure and formation energy", "method": {"name": "r²SCAN", "program": "our DFT code", "known_error": "On alloys and other crystals with few anions or none in our tests, it missed measured formation enthalpies by 0.05 eV per atom and volumes by 1.5% on average. Its competing phases and elements may have used any of our builds. Put on one zero, their energies agreed within 0.13 meV per atom in nine of ten, but about one magnetic run in fifty ended in another state."}, "notes": ["A learned potential took the relaxation's first steps, and DFT finished it. No distortion of lower symmetry was looked for, except any that an order of spins or orbitals brings, so the crystal may be unstable against one.", "The values with spin–orbit coupling rest on a further run, with no atom moved. All the others leave it out. In our tests on six compounds, our DFT code and VASP differed by 0.01 eV per atom on average in the coupling's effect on the formation energy.", "The hull is built from a list of measured and predicted phases of these elements, in the same method. Most of those were relaxed by a learned potential and then loosely by DFT, which in a few left the potential's cell as it was.", "In our tests the cohesive energies of 22 transition metals missed by 0.4 eV per atom on average, and a compound carries its elements' errors in proportion.", "The states at the Fermi level are averaged over about 0.1 eV.", "A label such as Ca1 counts that element's sites, in the structure's order.", "The formation energy is relative to fcc Sr (ferromagnetic in r²SCAN, unlike the real metal; the moments lower that metal by about 8 meV per Sr atom), fcc Ca and fcc Pt.", "Our list of phases has no other structure of this formula, so none was compared."], "structure": {"cell": {"a": 7.897, "b": 7.889, "c": 7.628, "beta": 108.8}, "sites": [["Sr", "4e", 0.307, 0.1755, 0.4307], ["Ca", "2a", 0, 0, 0], ["Ca", "4e", 0.2543, 0.6747, 0.2515], ["Pt", "4e", 0.004, 0.1243, 0.624], ["Pt", "4e", 0.4181, 0.5352, 0.6314]], "relaxed_in": "r²SCAN", "before_relaxation": {"source": "a calculated one from the Alexandria database", "space_group": "P2_1/c", "cell": {"a": 7.942, "b": 7.93, "c": 7.691, "beta": 108.85}, "sites": [["Sr", "4e", 0.3072, 0.1755, 0.4306], ["Ca", "2a", 0, 0, 0], ["Ca", "4e", 0.2545, 0.674, 0.2516], ["Pt", "4e", 0.0038, 0.1249, 0.6246], ["Pt", "4e", 0.417, 0.5352, 0.6314]]}}, "values": {"formation_energy_eV_per_atom": -0.931, "energy_above_hull_meV_per_atom": 0, "cohesive_energy_eV_per_atom": 4.55, "band_gap_eV": 0.0, "states_at_fermi_level_per_eV_per_atom": 0.36, "unenhanced_sommerfeld_coefficient_mJ_per_K2_per_mol_of_atoms": 0.85, "density_g_per_cm3": 7.94, "volume_Å3_per_atom": 24.99, "magnetic_order": "none", "formation_energy_with_spin_orbit_eV_per_atom": -0.873, "band_gap_with_spin_orbit_eV": 0.0, "states_at_fermi_level_with_spin_orbit_per_eV_per_atom": 0.36, "dimensions_of_bonding": 3, "is_polar": false, "nearest_neighbours_Å": {"Pt–Pt": 2.71, "Ca–Pt": 2.92, "Sr–Pt": 3.17}, "neighbours": {"Sr": "7 Pt at 3.17 to 3.52 Å, 4 Ca at 3.67 to 3.80 Å and 3 Sr (2 at 3.99 and 1 at 4.00 Å)", "Ca1": "6 Pt (2 at 3.04, 2 at 3.11 and 2 at 3.14 Å), 4 Ca (2 at 3.44 and 2 at 3.46 Å) and 4 Sr (2 at 3.67 and 2 at 3.68 Å)", "Ca2": "6 Pt at 2.92 to 3.03 Å, 2 Ca at 3.44 and 3.46 Å and 2 Sr at 3.72 and 3.80 Å", "Pt1": "1 Pt at 2.71 Å, 5 Ca at 2.96 to 3.11 Å and 3 Sr (1 at 3.18, 1 at 3.22 and 1 at 3.34 Å)", "Pt2": "1 Pt at 2.77 Å, 4 Ca at 2.92 to 3.14 Å and 4 Sr at 3.17 to 3.52 Å"}, "lowest_mixture_of_other_formulas": [{"formula": "Ca3Pt2", "space_group": "R-3", "share_of_atoms": 0.556, "formation_energy_eV_per_atom": -0.911, "structure_is_from": "the Materials Project"}, {"formula": "SrPt", "space_group": "P6_3/mmc", "share_of_atoms": 0.444, "formation_energy_eV_per_atom": -0.902, "structure_is_by_analogy": true}], "energy_above_that_mixture_meV_per_atom": -24}, "notes_on_the_results": {"notes": ["The relaxed crystal is itself among the listed phases, one from Alexandria.", "No lower state came from starting with parallel spins."]}, "run_times": {"relaxation_and_ground_state": ["The learned potential PET-MAD, first guess at the structure, which DFT may not use (18 atoms): 8 s on 4 vCPUs (AMD EPYC).", "Our DFT code, r²SCAN single point (18 atoms, 3×3×3 k-mesh, spin-polarised): 45 s on 4 vCPUs (Intel Xeon).", "Our DFT code, r²SCAN single point, 4 runs (18 atoms): from 8 s (72 k-points, light settings) to 23 s (192 k-points) on 16 vCPUs (AMD EPYC), summing to 63 s.", "Our DFT code, r²SCAN relaxation (18 atoms, 90 k-points, 4 steps): 19 s on 16 vCPUs (AMD EPYC).", "Our DFT code, r²SCAN single point with band energies (18 atoms, 5×5×5 k-mesh, bands at 184 k-points): 42 s on 16 vCPUs (AMD EPYC).", "Our DFT code, r²SCAN single point with density of states (18 atoms, 40 k-points, 320-point k-mesh for the density of states): 23 s on 16 vCPUs (AMD EPYC).", "Our DFT code, r²SCAN+SOC single point with density of states (18 atoms, 40 k-points, 320-point k-mesh for the density of states): 1.9 min on 16 vCPUs (AMD EPYC).", "Together these used 73 vCPU-minutes."]}}